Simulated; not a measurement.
{"formula": "SnGeS3", "space_group": "P2_1/c", "property": "point defect", "of": {"defect": "Sb on Sn's site"}, "method": {"name": "r²SCAN+rVV10 supercell at one k-point, searched from several starting structures in PBEsol, corrected for its size, and set against HSE06's band edges", "program": "VASP 6.6.1, with our DFT code for the band edges and the permittivity, and pydefect 0.10.1 for the correction"}, "notes": ["Charges from +1 to −3 were calculated, in a supercell of 60 atoms whose images lie 10.1 Å apart. There, at one mean-value k-point, away from Γ, VASP relaxed 19 defect structures with PBEsol, and then, with r²SCAN+rVV10, the best at each charge that the defect held. A relaxation stops, often at its first step in the second functional, once it is predicted to gain under 4 meV more in the first or 8 meV in the second, and that gain is counted. One that runs out of steps may have up to 50 meV left. The size correction (after Kumagai and Oba) uses a static permittivity of 9 to 57 by axis.", "Only the nearest neighbours are listed, so longer bonds may be left out.", "The remaining notes are on the crystal's structure and ground state.", "The gap in r²SCAN+rVV10 is typically 20 to 30% too narrow, by our tests."], "caution": "Some of these results are doubtful; see the notes after them.", "values": {"host_band_gap_eV": 2.17, "stable_charges": [1, -3], "further_charges_may_be_stable": true, "transition_levels": [{"charges": "+1/-3", "above_valence_band_eV": 1.34, "below_conduction_band_eV": 0.83}], "formation_energy_with_fermi_level_at_valence_band_top_eV": {"+1": -0.55, "0": 0.94, "-1": 2.14, "-2": 3.73, "-3": 4.8}, "formation_energy_with_fermi_level_in_mid_gap_eV": 0.53, "growth_for_these_energies": {"favours_the_defect": "most", "chemical_potentials_from_elements_at_0_K_eV": {"Sb": 0.0, "Sn": -0.54}, "in_equilibrium_with": ["elemental Sb", "solid GeS₂ from the Materials Project", "solid Sb₂S₃ from the Materials Project"]}, "capture_of_a_carrier": {"charge_before": -2, "captures": "electron", "zero_phonon_line_eV": 1.1, "relaxation_energy_eV": 0.65, "mean_phonon_energy_meV": 23, "huang_rhys_factor": 27.8, "classical_barrier_to_nonradiative_capture_eV": 0.08, "emission_peak_if_radiative_eV": null, "emission_width_at_300_K_eV": null}}, "structure": {"cell": {"a": 7.312, "b": 10.14, "c": 6.849, "beta": 105.2}, "sites": [["Sn", "4e", 0.1234, 0.0802, 0.2743], ["Ge", "4e", 0.3177, 0.7093, 0.4966], ["S", "4e", 0.0529, 0.6769, 0.9196], ["S", "4e", 0.2225, 0.5054, 0.415], ["S", "4e", 0.4907, 0.2159, 0.6873]], "relaxed_in": "r²SCAN+rVV10", "starting_structure": "a measured one from the Crystallography Open Database"}, "ground_state": {"method": "r²SCAN+rVV10", "program": "our DFT code", "energy_above_hull_meV_per_atom": 0, "magnetic_order": "none"}, "notes_on_the_results": {"notes": ["Aligned by the mean electrostatic potential, HSE06's valence-band top lies 0.22 eV below r²SCAN+rVV10's, and its conduction-band bottom 0.28 eV above r²SCAN+rVV10's, whose gap is 1.67 eV with the supercell's settings. These values leave out spin–orbit coupling, which hardly changes the ground state's gap. Unless it is said below, a deep level stays put while those edges move, so its depth changes by that edge's shift.", "The level (+1/−3) takes more than one electron at once (negative U), and there the charge 0 lies 0.16 eV higher, −1 lies 0.02 eV higher and −2 lies 0.27 eV higher.", "At a charge of +1, it has 5 S at 2.48 to 2.81 Å, where Sn had 5 S at 2.63 to 2.93 Å. At a charge of −3, it has 5 S at 2.50 to 3.02 Å, where Sn had 5 S at 2.63 to 2.93 Å (of which 1 S is now 3.22 Å away), and lies 0.5 Å off the site, and 2 S atoms have moved 0.7 to 0.8 Å off their sites.", "At a charge of −1 it or the atoms near it can rearrange, but the best such structure that was found misses being stable by 0.02 eV where it comes nearest: it has 6 S at 2.65 to 3.02 Å, where Sn had 5 S at 2.63 to 2.93 Å, and lies 0.3 Å off the site, and one S atom has moved 0.9 Å towards the defect's site.", "At a charge of −2 the defect can capture an electron from the conduction-band bottom, which frees 1.10 eV. The atoms then move, by 4.1 amu^½ Å in mass-weighted distance, and give 0.65 eV to phonons, so the emission peaks at 0.44 eV. Of that relaxation, 0.23 eV is the correction for the cell's size, mostly for the ions' polarisation beyond it. The motion and its forces are only those within the cell. By the forces that set off that motion, the phonons' mean energy is 23 meV, and so the Huang–Rhys factor is 28. That makes the band 0.29 eV wide at half its height in the cold, and 0.45 eV at 300 K. The two states' parabolas cross 0.08 eV up, which is the classical barrier to capture without light. Any error in HSE06's gap passes into these energies. This capture is at the level (−2/−3), 1.07 eV above the valence-band top and 1.10 eV below the conduction-band bottom. That isn't among the levels above, since the state at a charge of −2 misses being stable by 0.27 eV where it comes nearest. In that state, with one unpaired electron and 64% of the atoms' spin on one Ge and two S, it has 5 S at 2.54 to 2.97 Å, where Sn had 5 S at 2.63 to 2.93 Å (of which 1 S is now 3.14 Å away), and lies 0.4 Å off the site, and one S atom has moved 0.9 Å towards the defect's site. Stiff modes rule the phonons' mean energy, so the Huang–Rhys factor is a lower bound. By these energies so much of what the capture frees goes to phonons that it would hardly give light, so its peak and width are only for information. The electron is taken from its band's edge, though by this method it first traps itself in this crystal, by perhaps 0.27 eV, which would lower the zero-phonon line by as much. In our tests in GaN, this method's emission peaks were 0.15 to 0.9 eV too low.", "At a charge of −3 at least one starting structure didn't settle, or rearranged the whole cell, and is left out.", "With the Fermi level less than 0.55 eV above the valence-band top, or less than 0.56 eV below the conduction-band bottom, its energy is below zero, so it would form until it had pushed the Fermi level back.", "The remaining notes are on the crystal's structure and ground state.", "Learned potentials relaxed some other structures of this formula and put them higher, and DFT didn't calculate them, so one may still be lower."], "on_the_method": {"known_error": "Twenty donors' levels were 0.15 eV from measured ones on average, but the seven deeper than 0.1 eV were 0.4 off and the worst 1.4; formation energies were 0.5 eV off for Schottky and Frenkel pairs, nearly all in halides, and a like calculation of neutral oxygen vacancies was 0.8 eV off."}}, "run_times": {"this_property": ["Our DFT code, r²SCAN single point (20 atoms, 20 k-points): 8 s on 4 vCPUs (AMD EPYC).", "Our DFT code, r²SCAN single point (20 atoms, 90 k-points): 15 s on 16 vCPUs (AMD EPYC).", "Our DFT code, r²SCAN single point with band energies, 2 runs (20 atoms, 20 k-points): 9 s (bands at 30 k-points) and 16 s (bands at 78 k-points) on 16 vCPUs (AMD EPYC).", "Our DFT code, r²SCAN single point with band energies (20 atoms, 20 k-points, bands at 10 k-points): 10 s on 4 vCPUs (AMD EPYC).", "Our DFT code, HSE06 single point with band energies (20 atoms, 24 k-points, bands at 2 k-points): 2.1 min on 32 vCPUs (AMD EPYC).", "Our DFT code, r²SCAN single point with band energies (20 atoms, 40 k-points, bands at 4 k-points): 20 s on 4 vCPUs (AMD EPYC).", "Our DFT code, r²SCAN DFPT Γ-point phonons, permittivity and Born charges with their ground state (20 atoms, 32 k-points, further k-points of its own for the field's response): 88 s on 16 vCPUs (AMD EPYC).", "Our DFT code, r²SCAN DFPT Γ-point phonons with their ground state (20 atoms, 120 k-points): 2.5 min on 16 vCPUs (AMD EPYC).", "pydefect, finite-size charge corrections, 30 runs: 2 to 5 s each on 4 vCPUs (AMD EPYC), summing to 1.7 min.", "Its runs, timed or not, include those on the perfect crystal, and any on an element, but not those behind its hull of competing phases."]}}